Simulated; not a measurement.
{"material": "amorphous SiO₂/largely crystalline HfO₂ with an oxide layer of 50% Al and 50% Mg", "family": "dipole layers between amorphous silica and largely crystalline hafnia", "design": {"dopant": "Al", "codopant": "Mg", "share": 50}, "added_cations_1e14_per_cm2": {"Al": 3.63, "Mg": 3.63}, "method": "Learned potentials made this structure. NEP89 quenched the two films, and PET-MAD relaxed them, and then, with every mass set to 25 u, melted the middle of the stack at 5000 K, held it at 3200 K for 4.5 ps, cooled it to 1400 K in 9 ps and then to 100 K, and relaxed it. r²SCAN at 500 eV (PAW, Γ point, dipole correction) then relaxed it for up to 12 steps, towards 0.12 eV/Å. Atoms tagged 0 stayed where the potentials put them, and those tagged 2 moved as one body. The undoped stacks' and crystalline oxides' values were calculated beforehand in the DFT code, with the same PAW files. A threshold shift is the vacuum step of a blank, which is the same stack with a layer of HfO₂, less this stack's.", "check_against_measurements": "This method missed its check: for six elements, differences between mean shifts were 0.32 V off, where 0.25 was allowed and predicting no change gives 0.44. That supports a large change's direction, and not its size. The other quantities are unchecked. Measured with Al alone, in other stacks: +40 mV for each 10¹⁴/cm² (Suarez-Segovia et al., IEEE Electron Device Letters), and +0.12 V for 0.56 nm of its oxide (Zheng et al., IEEE Transactions on Electron Devices, 2022).", "limits": "There is no silicon channel, gate metal or fixed charge, and the layer was put at the interface by hand. The potentials have no explicit long-range electrostatics. PET-MAD's energies favour large dipoles more than r²SCAN's do, so it probably exaggerates differences between layers. The slab's free faces can set its gap. The melt's height is fixed by an assumed volume for each oxide, which the added thickness mostly repeats.", "note": "This is one small glass. Its step scatters from glass to glass by 0.6 to 1.2 V, depending on the layer, so only the mean of many is a prediction. A state's shares are as the DFT code divides it among the atoms, and another division would give other shares.", "zero_of_the_shifts": "The blank only adds HfO₂ to HfO₂, which should shift nothing, yet its vacuum step lies 0.26 ± 0.05 V from that of the stack with no layer, for an unknown cause. So the zero of these shifts is unsure by about that much, and those from the blank were mostly more negative than the measured ones.", "threshold_shift_of_all_cells_V": {"mean": -0.264, "standard_error": 0.083, "cells": 128, "mean_from_the_stack_with_no_layer": 0.0}, "r2SCAN": {"vacuum_step_hafnia_less_silica_eV": -2.163, "slab_gap_eV": 3.24, "highest_filled_state_shares": {"Si": 0.01, "O": 0.93, "Hf": 0.01, "Al": 0.03, "Mg": 0.03}, "lowest_empty_state_shares": {"Si": 0.0, "O": 0.39, "Hf": 0.61, "Al": 0.0, "Mg": 0.0}, "threshold_shift_V": 0.385, "largest_force_left_eV_per_angstrom": 0.079, "dopants": {"Al": {"effective_coordination_number": 4.11, "oxygen_bond_angstrom": 1.778, "share_of_its_oxygens_on_Si": 0.38, "share_of_its_oxygens_on_Hf": 0.56}, "Mg": {"effective_coordination_number": 3.96, "oxygen_bond_angstrom": 2.009, "share_of_its_oxygens_on_Si": 0.73, "share_of_its_oxygens_on_Hf": 0.33}}, "Si_O_Si_bridges": 42, "oxygens_on_one_Si": 12, "O_O_bonds": 0}, "structure_from_the_learned_potentials": {"cell_angstrom": [10.5, 10.5, 28.0], "elements": "Si O O Si O O O O O O O O O O Si O O O O Si O Si O Si O O O Si O O Si O Si Si O O O O O Si O O Si Si Si Si Si O O O O O O Si Si O O O Si Si Si Si O O O O O O Si Si O O O O O Hf O O Hf Hf O O O Hf Hf O Hf O Hf O O Hf O O O O O O O O O O Hf Hf O Hf O Hf Hf Hf O O Hf O O O O O O O O Hf O O O O O O Hf O O Hf O Hf Hf O Hf O Hf Hf Hf O O O Al Mg O Mg Al O Mg Mg O O O O O O O Al Al O", "tags": "011000001100101101111111010100100110011011101011111001101100001100000110122221121212221222111222221221211121111121112211121121211222111122212122111111111111111111", "positions_angstrom": [[5.218, 5.362, 7.822], [1.546, 6.129, 11.27], [8.152, 3.843, 9.114], [4.324, 3.213, 5.933], [1.137, 1.319, 5.749], [6.629, 0.207, 5.952], [0.399, 10.289, 7.903], [4.559, 6.758, 7.263], [1.781, 5.522, 8.775], [1.719, 1.659, 11.737], [2.836, 3.386, 5.291], [2.194, 7.564, 6.479], [1.012, 8.075, 9.562], [7.838, 1.337, 8.069], [1.785, 3.867, 8.917], [9.86, 5.985, 9.792], [4.456, 1.588, 6.062], [9.269, 9.192, 9.864], [6.548, 7.086, 11.71], [10.184, 7.548, 13.938], [5.163, 5.245, 9.408], [4.4, 9.839, 9.291], [3.575, 0.291, 10.315], [8.268, 2.708, 12.146], [0.028, 6.51, 5.331], [0.696, 1.076, 14.141], [10.154, 7.907, 7.484], [0.928, 6.481, 9.832], [5.563, 3.87, 5.057], [4.366, 4.037, 7.356], [0.359, 1.38, 12.626], [4.326, 9.26, 6.111], [7.028, 4.199, 5.759], [9.537, 4.652, 8.909], [9.774, 8.213, 12.492], [3.38, 8.829, 8.475], [7.637, 2.713, 5.967], [5.524, 9.046, 10.15], [4.244, 1.49, 12.628], [1.472, 2.885, 6.028], [3.105, 3.437, 9.747], [7.581, 9.602, 11.763], [6.252, 8.596, 11.554], [0.607, 7.782, 6.161], [2.272, 6.266, 12.68], [0.201, 0.11, 6.282], [9.193, 9.384, 11.505], [7.344, 1.987, 13.361], [10.014, 0.198, 11.866], [0.037, 8.667, 15.124], [5.366, 9.333, 12.762], [1.792, 2.91, 7.619], [9.182, 0.542, 5.97], [4.685, 3.777, 10.028], [7.376, 2.413, 9.265], [9.522, 5.233, 7.38], [5.768, 2.697, 9.361], [2.589, 4.858, 13.41], [10.381, 8.952, 8.716], [7.81, 1.194, 6.467], [5.103, 0.162, 6.503], [3.623, 8.076, 7.05], [0.226, 3.616, 9.38], [7.79, 1.92, 10.779], [5.194, 0.178, 8.111], [0.514, 9.245, 5.447], [6.644, 5.122, 7.054], [0.252, 3.848, 5.555], [9.777, 5.136, 5.793], [3.047, 0.717, 11.822], [9.85, 2.654, 12.407], [8.309, 4.967, 5.071], [5.511, 1.968, 17.095], [5.447, 8.453, 21.118], [5.448, 5.734, 20.934], [1.95, 6.989, 22.515], [1.95, 5.735, 20.934], [2.163, 4.636, 17.459], [8.959, 6.015, 18.818], [5.445, 1.733, 22.507], [7.085, 7.062, 18.504], [3.695, 0.44, 22.872], [3.706, 9.773, 19.237], [7.196, 9.571, 21.404], [0.198, 4.326, 21.421], [1.944, 3.208, 21.125], [3.573, 8.262, 16.778], [7.194, 2.881, 22.941], [8.944, 1.734, 22.51], [8.947, 3.212, 21.128], [7.099, 9.767, 19.318], [2.345, 5.303, 15.444], [5.503, 9.28, 17.296], [7.196, 8.135, 22.938], [1.94, 0.485, 20.92], [8.951, 5.74, 20.94], [8.944, 0.486, 20.921], [1.949, 8.456, 21.117], [0.163, 7.225, 19.04], [0.195, 2.88, 22.943], [5.445, 0.483, 20.92], [9.145, 6.41, 14.351], [3.697, 4.323, 21.414], [2.097, 0.424, 18.746], [0.267, 4.586, 19.237], [5.393, 5.813, 18.871], [3.699, 8.137, 22.936], [1.971, 6.087, 18.832], [3.801, 3.213, 17.476], [0.294, 3.471, 17.466], [7.191, 4.572, 19.3], [3.752, 4.548, 19.317], [5.448, 6.987, 22.516], [1.872, 9.683, 17.103], [3.38, 9.131, 14.985], [0.184, 10.084, 19.146], [7.194, 0.439, 22.876], [3.7, 5.692, 22.889], [3.854, 6.574, 15.823], [5.543, 4.439, 13.99], [9.289, 6.832, 16.922], [3.698, 9.572, 21.4], [1.69, 7.122, 16.992], [3.303, 3.527, 15.546], [7.198, 5.692, 22.894], [4.842, 3.984, 11.577], [8.948, 8.458, 21.126], [9.358, 2.0, 17.624], [8.819, 0.496, 18.789], [5.448, 3.208, 21.122], [0.205, 5.693, 22.897], [1.944, 1.733, 22.508], [8.921, 4.516, 17.527], [5.396, 0.56, 18.677], [7.187, 3.286, 17.558], [7.87, 3.981, 15.553], [0.199, 9.574, 21.402], [0.192, 0.439, 22.877], [8.95, 6.99, 22.522], [0.067, 8.408, 17.237], [7.197, 4.326, 21.419], [8.663, 9.436, 17.425], [3.695, 2.881, 22.938], [0.202, 8.136, 22.936], [7.075, 8.703, 17.883], [6.059, 0.699, 12.645], [3.769, 1.733, 18.926], [4.006, 3.434, 13.366], [9.153, 5.346, 15.756], [3.566, 7.199, 12.651], [6.031, 5.377, 12.282], [1.59, 10.034, 14.774], [7.157, 1.744, 18.931], [7.755, 4.213, 12.45], [3.808, 7.065, 18.611], [0.297, 4.571, 15.752], [1.706, 2.06, 17.624], [2.584, 9.885, 12.642], [1.21, 6.858, 13.818], [3.783, 8.785, 13.311], [7.034, 3.672, 14.074], [5.502, 4.488, 17.382]]}, "structure_after_r2SCAN": {"cell_angstrom": [10.5, 10.5, 28.0], "elements": "Si O O Si O O O O O O O O O O Si O O O O Si O Si O Si O O O Si O O Si O Si Si O O O O O Si O O Si Si Si Si Si O O O O O O Si Si O O O Si Si Si Si O O O O O O Si Si O O O O O Hf O O Hf Hf O O O Hf Hf O Hf O Hf O O Hf O O O O O O O O O O Hf Hf O Hf O Hf Hf Hf O O Hf O O O O O O O O Hf O O O O O O Hf O O Hf O Hf Hf O Hf O Hf Hf Hf O O O Al Mg O Mg Al O Mg Mg O O O O O O O Al Al O", "tags": "011000001100101101111111010100100110011011101011111001101100001100000110122221121212221222111222221221211121111121112211121121211222111122212122111111111111111111", "positions_angstrom": [[5.218, 5.362, 7.822], [1.555, 6.04, 11.179], [8.147, 3.844, 9.121], [4.324, 3.213, 5.933], [1.137, 1.319, 5.749], [6.629, 0.207, 5.952], [0.399, 10.289, 7.903], [4.559, 6.758, 7.263], [1.753, 5.536, 8.693], [1.738, 1.59, 11.725], [2.836, 3.386, 5.291], [2.194, 7.564, 6.479], [1.009, 8.08, 9.568], [7.838, 1.337, 8.069], [1.774, 3.886, 8.896], [9.842, 6.003, 9.77], [4.456, 1.588, 6.062], [9.246, 9.18, 9.836], [6.59, 7.028, 11.643], [10.219, 7.413, 13.806], [5.166, 5.231, 9.41], [4.423, 9.817, 9.272], [3.624, 0.263, 10.316], [8.298, 2.62, 12.084], [0.028, 6.51, 5.331], [0.731, 0.996, 14.128], [10.154, 7.907, 7.484], [0.916, 6.476, 9.774], [5.563, 3.87, 5.057], [4.366, 4.037, 7.356], [0.382, 1.31, 12.617], [4.326, 9.26, 6.111], [7.028, 4.199, 5.759], [9.526, 4.657, 8.903], [9.796, 8.103, 12.385], [3.38, 8.829, 8.475], [7.637, 2.713, 5.967], [5.566, 9.003, 10.094], [4.256, 1.393, 12.645], [1.472, 2.885, 6.028], [3.092, 3.467, 9.735], [7.599, 9.549, 11.755], [6.284, 8.537, 11.491], [0.607, 7.782, 6.161], [2.31, 6.16, 12.563], [0.201, 0.11, 6.282], [9.205, 9.328, 11.474], [7.363, 1.903, 13.292], [10.043, 0.113, 11.878], [0.059, 8.529, 14.991], [5.377, 9.244, 12.692], [1.792, 2.91, 7.619], [9.182, 0.542, 5.97], [4.686, 3.744, 9.987], [7.382, 2.407, 9.243], [9.522, 5.233, 7.38], [5.774, 2.678, 9.318], [2.632, 4.753, 13.287], [10.381, 8.952, 8.716], [7.81, 1.194, 6.467], [5.103, 0.162, 6.503], [3.623, 8.076, 7.05], [0.224, 3.634, 9.386], [7.824, 1.849, 10.721], [5.194, 0.178, 8.111], [0.514, 9.245, 5.447], [6.644, 5.122, 7.054], [0.252, 3.848, 5.555], [9.777, 5.136, 5.793], [3.064, 0.653, 11.81], [9.871, 2.576, 12.39], [8.309, 4.967, 5.071], [5.558, 1.772, 16.902], [5.491, 8.275, 20.927], [5.492, 5.556, 20.743], [1.994, 6.81, 22.324], [1.993, 5.556, 20.743], [2.205, 4.452, 17.295], [8.997, 5.835, 18.638], [5.489, 1.555, 22.316], [7.121, 6.872, 18.32], [3.739, 0.262, 22.681], [3.739, 9.58, 19.039], [7.24, 9.392, 21.213], [0.241, 4.147, 21.23], [1.988, 3.03, 20.934], [3.611, 8.099, 16.645], [7.238, 2.702, 22.75], [8.988, 1.555, 22.319], [8.991, 3.033, 20.938], [7.143, 9.572, 19.13], [2.381, 5.178, 15.307], [5.55, 9.091, 17.123], [7.24, 7.956, 22.747], [1.984, 0.306, 20.73], [8.995, 5.561, 20.749], [8.988, 0.308, 20.73], [1.993, 8.277, 20.926], [0.203, 7.052, 18.874], [0.239, 2.701, 22.752], [5.489, 0.304, 20.729], [9.194, 6.261, 14.203], [3.741, 4.145, 21.223], [2.137, 0.249, 18.568], [0.321, 4.402, 19.055], [5.428, 5.627, 18.675], [3.742, 7.958, 22.745], [1.995, 5.904, 18.655], [3.848, 3.025, 17.293], [0.348, 3.288, 17.267], [7.232, 4.387, 19.117], [3.812, 4.346, 19.134], [5.492, 6.808, 22.326], [1.894, 9.498, 16.951], [3.421, 8.984, 14.877], [0.221, 9.9, 18.973], [7.238, 0.26, 22.686], [3.744, 5.513, 22.698], [3.912, 6.416, 15.704], [5.575, 4.401, 13.929], [9.339, 6.648, 16.758], [3.742, 9.393, 21.209], [1.718, 6.931, 16.81], [3.345, 3.379, 15.38], [7.242, 5.513, 22.703], [4.88, 3.884, 11.538], [8.992, 8.279, 20.935], [9.418, 1.816, 17.464], [8.863, 0.308, 18.597], [5.491, 3.029, 20.931], [0.249, 5.514, 22.706], [1.988, 1.555, 22.317], [8.984, 4.325, 17.377], [5.448, 0.369, 18.472], [7.238, 3.107, 17.387], [7.92, 3.836, 15.415], [0.243, 9.395, 21.211], [0.236, 0.26, 22.686], [8.994, 6.812, 22.331], [0.107, 8.243, 17.078], [7.241, 4.147, 21.228], [8.7, 9.245, 17.245], [3.739, 2.702, 22.747], [0.246, 7.958, 22.745], [7.12, 8.509, 17.694], [6.074, 0.606, 12.633], [3.822, 1.534, 18.734], [4.055, 3.343, 13.312], [9.199, 5.184, 15.595], [3.6, 7.098, 12.527], [6.05, 5.318, 12.198], [1.624, 9.906, 14.645], [7.201, 1.548, 18.739], [7.773, 4.127, 12.36], [3.835, 6.869, 18.46], [0.34, 4.412, 15.585], [1.762, 1.883, 17.458], [2.589, 9.795, 12.588], [1.255, 6.745, 13.71], [3.799, 8.676, 13.201], [7.038, 3.597, 13.957], [5.551, 4.298, 17.202]]}, "run_times": ["melt and quench of 2 cells with the learned potential PET-MAD, 64 runs (162 atoms): 2,383 to 5,736 s each on 4 vCPUs (AMD EPYC, Intel Xeon).", "r²SCAN relaxation, 128 runs (162 atoms): 90 to 1,083 s each on 16 vCPUs (AMD EPYC, Intel Xeon).", "HSE06 single point, 4 runs (162 atoms): 473 to 665 s each on 16 vCPUs (AMD EPYC, Intel Xeon)."]}